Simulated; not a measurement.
{"material": "amorphous Ge₃₇Sb₂₄S₃₉", "nominal_atomic_percent": {"Ge": 37.0, "S": 39.0, "Sb": 24.0}, "how_its_cells_were_made": "A learned potential (a NEP) cooled 6 melts of about 100 atoms (starting temperature 1200 K) at 0.7 K/ps, under 0.3 GPa, and another, PET-MAD, annealed them. VASP, in r²SCAN+rVV10 without spin, then relaxed each glass's atoms and volume at 0 K. The melts were cooled under a load, which was chosen to bring six trial glasses near their measured densities. So fast a quench leaves more disorder than a real glass has, and the composition may really crystallise or unmix.", "cell": "Number 2 of 6. One cell's values scatter about the glass's.", "atoms_in_the_cell": {"Ge": 37, "S": 39, "Sb": 24}, "structure": {"method": "A learned potential's quench, last relaxed in r²SCAN+rVV10 by our DFT code.", "cubic_cell_side_angstrom": 13.744, "positions_angstrom": {"Ge": [[13.14, 1.89, 11.07], [7.69, 5.67, 12.6], [10.32, 7.89, 9.95], [2.56, 2.49, 13.46], [11.24, 2.8, 9.69], [13.24, 8.38, 7.65], [7.2, 2.37, 6.57], [0.2, 13.6, 9.89], [5.62, 3.87, 2.19], [10.51, 8.7, 0.14], [13.71, 5.14, 3.29], [2.28, 9.56, 5.72], [2.51, 13.65, 13.27], [13.54, 5.19, 6.9], [7.68, 6.61, 7.62], [0.39, 8.02, 11.13], [6.22, 10.7, 3.84], [4.29, 7.11, 1.69], [9.23, 3.22, 7.75], [6.5, 0.03, 6.79], [10.23, 1.74, 13.65], [2.58, 9.22, 9.49], [0.7, 7.69, 2.4], [10.97, 0.53, 8.7], [12.37, 2.17, 5.76], [9.14, 8.8, 11.88], [9.83, 4.63, 11.94], [10.01, 4.71, 5.87], [8.76, 5.52, 1.11], [0.37, 10.14, 12.5], [9.58, 11.96, 3.86], [7.96, 12.21, 7.97], [4.53, 4.09, 13.66], [9.06, 10.98, 6.09], [1.37, 12.17, 11.5], [13.47, 12.59, 6.36], [11.79, 9.35, 4.51]], "S": [[8.4, 10.93, 11.73], [9.53, 2.42, 11.42], [12.43, 0.81, 12.97], [8.87, 0.03, 9.29], [0.92, 6.5, 8.29], [0.28, 0.84, 4.84], [1.72, 11.72, 4.97], [5.93, 6.07, 2.75], [8.29, 4.92, 8.97], [7.29, 9.71, 5.65], [4.55, 9.15, 8.24], [13.29, 3.07, 7.64], [1.14, 10.12, 7.76], [8.33, 6.18, 5.49], [1.23, 12.92, 1.48], [2.79, 7.36, 3.32], [1.19, 4.94, 5.2], [5.35, 9.0, 1.18], [3.16, 11.34, 10.4], [8.05, 11.21, 2.42], [7.2, 7.68, 11.7], [9.82, 0.38, 3.46], [2.04, 9.79, 0.31], [10.98, 9.81, 6.54], [1.01, 0.16, 7.84], [3.31, 6.06, 13.71], [7.8, 3.42, 1.31], [7.56, 2.84, 4.4], [6.21, 13.15, 4.6], [12.09, 12.4, 9.27], [10.97, 0.51, 6.45], [11.57, 6.19, 6.68], [9.05, 13.52, 13.74], [8.74, 8.45, 8.44], [0.15, 8.52, 4.66], [5.29, 3.52, 7.01], [12.34, 9.1, 9.81], [11.03, 7.54, 3.45], [11.7, 11.3, 3.44]], "Sb": [[3.64, 0.86, 10.08], [4.93, 6.76, 7.56], [6.15, 0.05, 11.34], [4.23, 5.94, 10.28], [1.08, 3.81, 11.72], [11.23, 4.55, 0.5], [4.95, 12.59, 13.72], [6.52, 11.12, 10.04], [3.82, 1.61, 3.4], [12.37, 6.94, 13.13], [8.93, 8.03, 2.25], [3.14, 12.5, 3.09], [4.22, 9.84, 12.85], [5.97, 3.99, 11.4], [11.4, 3.61, 3.73], [3.28, 2.27, 6.27], [2.8, 3.58, 9.44], [11.98, 10.96, 0.19], [1.55, 2.97, 2.16], [11.67, 5.69, 10.42], [7.47, 0.9, 2.91], [10.5, 12.57, 12.0], [13.3, 0.93, 2.37], [3.97, 13.46, 7.46]]}}, "density": {"method": "The volume that VASP's r²SCAN+rVV10 gave after the learned potential's quench.", "known_error": "It was about 4% under the measured density in 32 chalcogenide glasses and films.", "g_per_cm3": 4.39}, "thermal_conductivity": {"method": "Calculated by the harmonic theory of Allen and Feldman, in r²SCAN+rVV10 without spin, by our plane-wave PAW DFT code. That relaxed the cell's atoms again at its volume, to 0.003 eV/Å, and found its force constants by perturbation theory, at 300 eV and Γ. They were interpolated to 4×4×4 wavevectors, with the long-ranged forces of the Born charges. A mode's diffusivity sums its couplings to the others by the heat flux, and we gave that sum's delta function a Gaussian's standard deviation of 0.49 meV, which is four spacings of the lower half of the modes. The modes have Bose–Einstein statistics, and the structure is frozen at every temperature. Anharmonicity, the long free paths of sound waves, any electrons' heat and a film's interfaces are left out.", "known_error": "It usually reads low, and it failed its check on changes. For about 35 chalcogenide glasses and films at room temperature, it gave a median of about 0.75 of the measured value, and 0.6 to 1.15 for eight in ten. Most bulk selenides read about 0.7, as did Ge₂Sb₂Te₅, the best-measured film, while one laboratory's films and two Te-rich glasses mostly read high. It followed the changes among bulk Ge–Ga–Se glasses, but among like tellurides it did worse than assuming none. Other temperatures are unchecked, and many such glasses soften or crystallise below 600 K.", "at_300_k_w_per_m_k": 0.2, "along_x_y_and_z_at_300_k_w_per_m_k": [0.19, 0.211, 0.201], "by_temperature_w_per_m_k": {"100 K": 0.173, "150 K": 0.188, "200 K": 0.195, "250 K": 0.198, "300 K": 0.2, "400 K": 0.203, "500 K": 0.204, "600 K": 0.204}}, "dielectric_response": {"method": "Perturbation theory in r²SCAN+rVV10 by our DFT code, on one shifted k-point, with the ions' part from the harmonic modes at Γ. One soft mode can dominate that part in a cell.", "known_error": "These weren't checked against measurements, and defect levels in a quenched cell's gap can inflate them. In 99 chalcogenide cells the electronic constant was a median 6% above that of a method in VASP, and the static one 9%. In this cell, the program warned that the k-points may be too few for this response.", "electronic_dielectric_constant": 13.8, "static_dielectric_constant": 23.4, "mean_born_charges_e": {"Ge": 1.83, "S": -2.28, "Sb": 0.88}}, "run_times": ["r²SCAN+rVV10 relaxation, perturbation theory with a field and Allen–Feldman sums in our DFT code (100 atoms): 667 s on 16 vCPUs (AMD EPYC)."]}